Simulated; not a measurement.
{"formula": "Zn2NI", "space_group": "Pnma", "property": "electronic permittivity and Born charges", "method": {"name": "HSE06 perturbation theory, with the ions held, on the structure from r²SCAN", "program": "dft", "known_error": "In our tests of HSE06 on 19 crystals without moments, the electronic permittivity was typically 2% from the measured one, and at worst 35% too low."}, "notes": ["The indices and the reflectance, at normal incidence, hold well below the gap and above the vibrations, and the polarisability is by Clausius and Mossotti's relation. A single permittivity is a mean over directions, and the single index and the reflectance follow from the mean electronic permittivity. The principal indices are listed lowest first, and the birefringence is their spread.", "Tensors have x along a and y in the plane of a and b, and a Born tensor is that of the atom at its site's listed position, with a row for each direction of the field. An element's sites are numbered in the structure's order.", "The structure's stability wasn't tested in HSE06.", "The values leave out spin–orbit coupling.", "The remaining notes are on the crystal's structure and ground state.", "The gap in r²SCAN is typically 20 to 30% too narrow, by our tests.", "With spin–orbit coupling a gap in r²SCAN is usually too narrow, so it needn't be nearer the real one than the gap without."], "structure": {"cell": {"a": 6.378, "b": 6.252, "c": 7.952}, "sites": [["Zn", "4a", 0, 0, 0], ["Zn", "4c", 0.1564, 0.25, 0.2992], ["N", "4c", 0.4434, 0.25, 0.3734], ["I", "4c", 0.4174, 0.25, 0.8827]], "relaxed_in": "r²SCAN", "starting_structure": "a calculated one from the Materials Project"}, "values": {"electronic_permittivity": 5.57, "refractive_index": 2.36, "principal_refractive_indices": [2.323, 2.361, 2.397], "birefringence": 0.074, "reflectance_below_the_gap": 0.164, "electronic_polarisability_Å3_per_formula_unit": 11.4, "electronic_permittivity_tensor": [[5.4, 0, 0], [0, 5.75, 0], [0, 0, 5.57]], "born_charges_e": [{"site": "Zn1", "mean": 2.01, "tensor": [[1.81, 0.14, -0.4], [0.24, 2.28, 0.1], [-0.36, 0.12, 1.94]]}, {"site": "Zn2", "mean": 2.21, "tensor": [[2.18, 0, -0.06], [0, 2.13, 0], [-0.05, 0, 2.32]]}, {"site": "N", "mean": -2.55, "tensor": [[-2.56, 0, -0.2], [0, -2.57, 0], [0.19, 0, -2.51]]}, {"site": "I", "mean": -1.67, "tensor": [[-1.42, 0, -0.05], [0, -1.85, 0], [-0.09, 0, -1.75]]}]}, "ground_state": {"method": "r²SCAN", "program": "dft", "energy_above_hull_meV_per_atom": 0, "magnetic_order": "none"}, "run_times": {"this_property": ["HSE06 single point (16 atoms, 3×3×3 k-mesh): 19 s on 16 vCPUs (AMD EPYC).", "HSE06 DFPT permittivity and Born charges with their ground state (16 atoms, 3×3×3 k-mesh, further k-points of its own for the field's response): 85 s on 32 vCPUs (AMD EPYC).", "Together these used 50 vCPU-minutes."]}}